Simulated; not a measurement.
{"formula": "La3Mg2Zn", "space_group": "Cmmm", "property": "magnetic ground state among collinear orders", "method": {"name": "r²SCAN", "program": "dft", "known_error": "On metals with no moment on V to Ni or in an f shell in our tests, it told rightly whether a magnet has a net moment or is an antiferromagnet in 4 of 7, gave moments to 7 of 18 that have no magnetic order, and made weak magnets' moments several times too large. Its competing phases and elements may have used any of our builds. Put on one zero, their energies agreed within 0.13 meV per atom in nine of ten, but about one magnetic run in fifty ended in another state."}, "caution": "Some of these results are doubtful; see the notes after them.", "values": {"magnetic_order": "none", "kind_of_order_is_decided_in_this_method": true, "net_moment_μB_per_formula_unit": 0.0}, "structure": {"cell": {"a": 5.518, "b": 16.62, "c": 3.874}, "sites": [["La", "2a", 0, 0, 0], ["La", "4i", 0, 0.3454, 0], ["Mg", "4j", 0, 0.177, 0.5], ["Zn", "2c", 0.5, 0, 0.5]], "relaxed_in": "r²SCAN", "starting_structure": "a calculated one from the Alexandria database"}, "ground_state": {"method": "r²SCAN", "program": "dft", "energy_above_hull_meV_per_atom": 11}, "notes_on_the_results": {"notes": ["Another structure of this formula, one from Alexandria in space group P4/mmm, lies 7 meV per atom below the crystal.", "No lower state came from starting with parallel or opposed spins."]}}